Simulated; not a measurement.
{"formula": "ZrSiO4", "space_group": "I4_1/amd", "property": "a dopant's or impurity's charge states, levels and formation energy", "of": {"defect": "Ge on Zr's site"}, "series": ["Guests on Zr's site in ZrSiO4 (I4_1/amd)", "Ge on Zr's site in different crystals"], "results": {"r²SCAN": {"method": {"name": "r²SCAN supercell at one k-point, searched from several starting structures in PBEsol, corrected for its size, and set against HSE06's band edges, with the energies of the states that are stable or nearly so from a larger supercell of 252 atoms", "program": "VASP 6.6.1 for the supercells and the alignment of the band edges, and our DFT code for the host's permittivities, gap in HSE06 and competing phases, with our own scripts for the search, the relaxations and the size correction", "known_error": "As it's run here, against 16 measured levels of s and p elements on a site (12 in Si or Ge), this method was 0.09 eV off on average, or 7% of the gap (34% at worst), where guessing mid-gap is 31% off. That passed our mark. It gave no value for 2 more. The tests of the method as it's run here weren't blind: the calculation, and our rules for which values count, were refined after results on those cases had been seen, though nothing was fitted to them. Localised holes have come out as much as 0.8 eV too deep, which for Zn in Ga₂O₃ was 108% of the measured depth. Formation energies were checked only for 8 interstitial 3d metals in Si, and were 0.43 eV (16%) from measured ones on average, and mostly too low.", "formation_energies": "They are VASP's, all lowered by 0.01 eV, which is our DFT code's difference from it on single points at a charge of 0, each with its own elements. That is because VASP's PAW files here are lighter."}, "values": {"host_band_gap_in_HSE06_eV": 6.45, "stable_charges": [2, 1, 0, -2], "further_charges_may_be_stable": true, "transition_levels": [{"charges": "+2/+1", "above_valence_band_eV": null, "below_conduction_band_eV": null}, {"charges": "+1/0", "rests_on": "the carrier's orbital in the distorted cell without it, which avoids self-interaction", "above_valence_band_eV": 0.94, "below_conduction_band_eV": 5.51, "kind": "hole localised at the defect"}, {"charges": "0/-2", "above_valence_band_eV": 3.87, "below_conduction_band_eV": 2.58}], "formation_energy_with_fermi_level_at_valence_band_top_eV": {"+2": 1.91, "+1": 1.96, "0": 2.9, "-1": 6.86, "-2": 10.64}, "formation_energy_with_fermi_level_in_mid_gap_eV": 2.9, "growth_for_these_energies": {"favours_the_defect": "most", "chemical_potentials_from_elements_at_0_K_eV": {"Ge": -3.25, "Zr": -9.29}, "in_equilibrium_with": ["solid GeO₂ from the Materials Project", "solid SiO₂ from the Materials Project"]}, "unpaired_electrons": {"+2": 0, "+1": 1, "0": 0, "-2": 0}, "capture_of_a_carrier": {"charge_before": -2, "captures": "hole", "zero_phonon_line_eV": 3.79, "relaxation_energy_eV": 1.03, "mean_phonon_energy_meV": 72, "huang_rhys_factor": 14.2, "classical_barrier_to_nonradiative_capture_eV": 1.86, "emission_peak_if_radiative_eV": 2.76, "emission_width_at_300_K_eV": 0.68}}, "bader_charges": {"method": "Bader's partition of r²SCAN's density in our DFT code, on VASP's structures and spins, in units of e. They are usually much smaller than formal charges.", "by_the_cell's_charge": {"+2": {"guest": 2.58, "atom_that_it_replaces": 2.77, "nearest_neighbours": [{"element": "O", "count": 6, "mean_charge": -1.37, "in_the_perfect_crystal": -1.52}]}, "0": {"guest": 2.54, "atom_that_it_replaces": 2.77, "nearest_neighbours": [{"element": "O", "count": 6, "mean_charge": -1.48, "in_the_perfect_crystal": -1.52}]}, "−2": {"guest": 1.49, "atom_that_it_replaces": 2.77, "nearest_neighbours": [{"element": "O", "count": 8, "mean_charge": -1.53, "in_the_perfect_crystal": -1.52}]}}}, "second_code": {"method": "Our DFT code repeated the stable states in r²SCAN as single points on VASP's structures and spins, with its own PAW files and its own energies of the elements. It then searched each for a lower electronic state, with the spin free and the atoms held. The structures, the band edges, any change in a larger supercell and any hydrogen-like estimate are taken from the first calculation, so those aren't checked. For a localised carrier only the closed shell at its structure was repeated, since its energy is taken from that.", "levels_above_valence_band": {"(+1/0)": {"VASP_eV": 0.94, "dft_eV": 0.94, "difference_as_percent_of_the_gap": 0.0}, "(0/−2)": {"VASP_eV": 3.87, "dft_eV": 3.9, "difference_as_percent_of_the_gap": 0.4}}, "formation_energy_from_the_elements_in_mid_gap": {"VASP_eV": 8.95, "dft_eV": 8.93, "difference_as_percent": -0.2}, "search_by_charge": {"+2": "It found no state more than 0.05 eV lower.", "0": "It found no state more than 0.05 eV lower.", "−2": "It found no state more than 0.05 eV lower."}}, "g0w0": {"method": "Our DFT code ran G₀W₀ from r²SCAN, without spin–orbit coupling, on the host's own cell, with a k-mesh of 3×3×3, and on the defect's closed shells, with the supercell's 96 sites and one k-point. A closed shell's quasiparticle gives the level with the atoms held, and our own code corrects that for the cell's size, taking its charge as a point. VASP's energy of the relaxation that follows is added where an electron leaves, and subtracted where one arrives. A level that takes several electrons at once is the mean of its steps. These levels weren't converged in the cell's size or checked against measurements, and a d or f level can depend strongly on the functional from which G₀W₀ starts.", "host's_gap_eV": 7.19, "levels": {"(0/−2)": {"r²SCAN's_level_as_percent_of_HSE06's_gap": 60, "G₀W₀'s_level_above_its_valence_band_eV": 4.12, "as_percent_of_its_gap": 57, "steps": [{"from_charge": 0, "to_charge": -1, "G₀W₀'s_level_with_the_atoms_held_eV": 5.59, "r²SCAN's_relaxation_energy_eV": 1.4, "change_in_a_larger_supercell_eV": 0.12}, {"from_charge": -2, "to_charge": -1, "G₀W₀'s_level_with_the_atoms_held_eV": 2.89, "r²SCAN's_relaxation_energy_eV": 1.03, "change_in_a_larger_supercell_eV": 0.04}]}}}}, "HSE06": {"method": {"name": "HSE06 supercell at one k-point, with the atoms relaxed from where r²SCAN left them after a search in PBEsol, and also from where the other hybrid did, and corrected for its size, with r²SCAN's changes of energy in a larger supercell of 252 atoms", "program": "Our DFT code, after the semilocal runs in VASP 6.6.1, with our own scripts for the search, the relaxations and the size correction", "known_error": "As it's run here, against 18 measured levels of s and p elements on a site (13 in Si or Ge), this method was 0.08 eV off on average, or 9% of the gap (36% at worst), and mostly too high, where guessing mid-gap is 32% off. That passed our mark. The tests of the method as it's run here weren't blind: the calculation, and our rules for which values count, were refined after results on those cases had been seen, though nothing was fitted to them. It usually binds a localised hole less deeply than the study in r²SCAN does."}, "values": {"host_band_gap_eV": 6.46, "stable_charges": [2, 0, -2], "transition_levels": [{"charges": "+2/0", "above_valence_band_eV": 0.69, "below_conduction_band_eV": 5.77}, {"charges": "0/-2", "above_valence_band_eV": 3.76, "below_conduction_band_eV": 2.7}], "further_charges_may_be_stable": true}}, "DD-RSH-CAM": {"method": {"name": "DD-RSH-CAM supercell at one k-point, with the atoms relaxed from where r²SCAN left them after a search in PBEsol, and also from where the other hybrid did, and corrected for its size, with r²SCAN's changes of energy in a larger supercell of 252 atoms", "program": "Our DFT code, after the semilocal runs in VASP 6.6.1, with our own scripts for the search, the relaxations and the size correction", "known_error": "As it's run here, against 16 measured levels of s and p elements on a site (13 in Si or Ge), this method was 0.10 eV off on average, or 10% of the gap (42% at worst), and mostly too high, where guessing mid-gap is 31% off. That passed our mark. It gave no value for 2 more. The tests of the method as it's run here weren't blind: the calculation, and our rules for which values count, were refined after results on those cases had been seen, though nothing was fitted to them. Localised holes have come out over 1 eV too deep, which for Li in MgO is over 150% of the measured depth."}, "values": {"host_band_gap_eV": 8.0, "stable_charges": [2, 0, -2], "further_charges_may_be_stable": true, "transition_levels": [{"charges": "+2/0", "above_valence_band_eV": 1.81, "below_conduction_band_eV": 6.19}, {"charges": "0/-2", "above_valence_band_eV": 4.75, "below_conduction_band_eV": 3.25}]}}}, "formation_energy_from_the_elements_in_mid_gap": {"about": "The guest comes from its element at 0 K, and any atom that it replaces returns to its own, so no compound limits their chemical potentials. The Fermi level is in the middle of HSE06's gap, and each method has its own lowest charge there. The elements have r²SCAN's structures and magnetic orders in each method, but for weak moments and moves worth under 0.05 eV, and any change that r²SCAN found in a larger supercell is added in each. Unless it's noted otherwise, the r²SCAN and rev-vdW-DF2 values are VASP's, shifted by our DFT code's difference from it on single points in r²SCAN. The HSE06 value comes from the same code and supercells as its levels, with no dispersion forces. The rev-vdW-DF2 value comes from single points in VASP on r²SCAN's structures and spins, at each charge within 0.5 eV of the lowest in r²SCAN. HSE06's and rev-vdW-DF2's formation energies haven't been checked against measurements. HSE06's value rests on elemental Zr, and a hybrid is poorly suited to a metal with partly filled d bands.", "r²SCAN": {"program": "VASP, shifted towards our DFT code", "charge": 0, "energy_eV": 8.93}, "HSE06": {"program": "our DFT code", "charge": 0, "energy_eV": 8.93, "by_charge_with_fermi_level_at_valence_band_top_eV": {"+2": 7.55, "0": 8.93, "−2": 16.45}}, "rev-vdW-DF2": {"program": "VASP, shifted towards our DFT code", "charge": 0, "energy_eV": 8.29}, "agreement": {"on_the_sign": "they agree", "spread_eV": 0.64, "spread_as_percent_of_the_mean_size": 7}}, "explaining_quantities": {"about": "These are for the first supercell, and the charges that came out stable, except those whose energy is only an estimate. Each functional relaxes from the last one's structure, and stops once it's predicted to gain under 8 meV more (16 in r²SCAN, after its first step), so distances may be a few hundredths of an Å off its own minimum, or still the last one's. One k-point can split bonds that should be equal, by as much as 6% for a soft centre in a narrow gap, and so a splitting of that size doesn't show a real distortion. A guest's move off its site may be false too. Orbitals are Kohn–Sham ones at the supercell's one k-point, which misses the band edges, and count from that functional's own valence-band top with no correction for the cell's charge, so they aren't transition levels. The nearest atoms needn't all be bonded.", "host_band_edges_on_r²SCAN's_structure_with_the_mean_potentials_aligned": {"r²SCAN": {"valence_band_top_eV": 0.0, "conduction_band_bottom_eV": 5.23}, "HSE06": {"valence_band_top_eV": -0.82, "conduction_band_bottom_eV": 5.63}}, "host_static_permittivity_in_r²SCAN_principal_values": [11.9, 12.6, 12.6], "r²SCAN": {"moments_and_shares": "within VASP's atomic spheres", "nearest_atoms_of_the_replaced_atom_Å": {"O": [2.13, 2.13, 2.13, 2.13, 2.28, 2.28, 2.28, 2.28]}, "by_charge": {"+2": {"nearest_atoms_Å": {"O": [1.87, 1.88, 1.91, 1.95, 1.98, 2.14, 2.71], "Si": [2.64]}, "guest_off_its_site_Å": 0.47, "largest_move_of_a_host_atom_Å": 0.96, "the_cell's_moment_μB": 0, "highest_filled_orbital": {"eV": 0.01, "percent_on_the_guest": 0}, "lowest_empty_orbital": {"eV": 3.19, "percent_on_the_guest": 2}}, "+1": {"nearest_atoms_Å": {"O": [1.9, 2.0, 2.04, 2.05, 2.06, 2.07, 2.19], "Si": [2.79]}, "guest_off_its_site_Å": 0.26, "largest_move_of_a_host_atom_Å": 0.47, "percent_of_the_trapped_carrier_on_the_guest": 0}, "0": {"nearest_atoms_Å": {"O": [1.94, 1.95, 2.02, 2.03, 2.04, 2.05, 2.57, 2.63]}, "guest_off_its_site_Å": 0.26, "largest_move_of_a_host_atom_Å": 0.18, "the_cell's_moment_μB": 0, "highest_filled_orbital": {"percent_on_the_guest": 0}, "lowest_empty_orbital": {"eV": 3.58, "percent_on_the_guest": 46}}, "-2": {"no_atom_moved_in_this_functional": true, "nearest_atoms_Å": {"O": [2.22, 2.22, 2.22, 2.23, 2.45, 2.47, 2.47, 2.47]}, "guest_off_its_site_Å": 0.01, "largest_move_of_a_host_atom_Å": 0.19, "the_cell's_moment_μB": 0, "highest_filled_orbital": {"eV": 2.24, "percent_on_the_guest": 43}, "lowest_empty_orbital": {"eV": 5.24, "percent_on_the_guest": 0}}}}, "HSE06": {"moments_and_shares": "Hirshfeld's and Voronoi's, in our DFT code", "nearest_atoms_of_the_replaced_atom_Å": {"O": [2.14, 2.14, 2.14, 2.14, 2.27, 2.27, 2.27, 2.27]}, "by_charge": {"+2": {"nearest_atoms_Å": {"O": [1.87, 1.89, 1.94, 1.97, 2.16, 2.73], "Si": [2.62]}, "guest_off_its_site_Å": 0.5, "largest_move_of_a_host_atom_Å": 1.03, "the_cell's_moment_μB": 0, "highest_filled_orbital": {"eV": 0.02, "percent_on_the_guest": 0}, "lowest_empty_orbital": {"eV": 5.22, "percent_on_the_guest": 29}}, "0": {"nearest_atoms_Å": {"O": [1.92, 1.93, 2.01, 2.01, 2.03, 2.03, 2.68, 2.72]}, "guest_off_its_site_Å": 0.32, "largest_move_of_a_host_atom_Å": 0.2, "the_cell's_moment_μB": 0, "highest_filled_orbital": {"eV": 0.12, "percent_on_the_guest": 0}, "lowest_empty_orbital": {"eV": 4.98, "percent_on_the_guest": 39}}, "-2": {"nearest_atoms_Å": {"O": [2.24, 2.24, 2.24, 2.25, 2.45, 2.46, 2.47, 2.47]}, "guest_off_its_site_Å": 0.01, "largest_move_of_a_host_atom_Å": 0.19, "the_cell's_moment_μB": 0, "highest_filled_orbital": {"eV": 2.35, "percent_on_the_guest": 38}, "lowest_empty_orbital": {"eV": 6.43, "percent_on_the_guest": 0}}}}, "DD-RSH-CAM": {"moments_and_shares": "Hirshfeld's and Voronoi's, in our DFT code", "nearest_atoms_of_the_replaced_atom_Å": {"O": [2.14, 2.14, 2.14, 2.14, 2.27, 2.27, 2.27, 2.27]}, "by_charge": {"+2": {"nearest_atoms_Å": {"O": [1.84, 1.86, 1.89, 1.92, 1.96, 2.15, 2.73], "Si": [2.61]}, "guest_off_its_site_Å": 0.52, "largest_move_of_a_host_atom_Å": 1.09, "the_cell's_moment_μB": 0, "highest_filled_orbital": {"eV": 0.03, "percent_on_the_guest": 0}, "lowest_empty_orbital": {"eV": 7.0, "percent_on_the_guest": 32}}, "0": {"nearest_atoms_Å": {"O": [1.9, 1.9, 1.96, 1.96, 2.04, 2.05, 2.78], "Si": [2.69]}, "guest_off_its_site_Å": 0.39, "largest_move_of_a_host_atom_Å": 0.21, "the_cell's_moment_μB": 0, "highest_filled_orbital": {"eV": 0.16, "percent_on_the_guest": 0}, "lowest_empty_orbital": {"eV": 6.74, "percent_on_the_guest": 40}}, "-2": {"nearest_atoms_Å": {"O": [2.26, 2.27, 2.27, 2.28, 2.45, 2.47, 2.46, 2.47]}, "guest_off_its_site_Å": 0.01, "largest_move_of_a_host_atom_Å": 0.2, "the_cell's_moment_μB": 0, "highest_filled_orbital": {"eV": 2.68, "percent_on_the_guest": 40}, "lowest_empty_orbital": {"eV": 7.96, "percent_on_the_guest": 0}}}}}, "structure": {"host": {"relaxed_in": "r²SCAN", "relaxed_by": "our DFT code", "origin_choice": 2, "cell": {"a": 6.623, "c": 5.988}, "sites": [["Zr", "4a", 0, 0.75, 0.125], ["Si", "4b", 0, 0.25, 0.375], ["O", "16h", 0, 0.066, 0.1958]], "starting_structure": "a measured one from the Crystallography Open Database"}, "defect_in_r²SCAN": {"supercell_vectors_Å": [[6.623, -6.623, 5.988], [6.623, 6.623, 5.988], [-6.623, -6.623, 5.988]], "the_16_nearest_atoms_from_the_guest_by_charge_Å": {"+2": [["O", -0.99, 0.01, 1.59], ["O", -1.69, 0.04, -0.81], ["O", 0.19, -1.9, 0.0], ["O", 0.12, 1.95, -0.01], ["O", 1.4, 0.02, 1.4], ["O", 1.6, 0.36, -1.38], ["Si", 0.29, 0.01, 2.62], ["O", 0.74, 1.07, -2.38], ["O", 0.11, -1.39, -2.53], ["Zr", -3.13, 0.02, 1.13], ["Si", 0.22, -3.18, 1.06], ["Si", 0.19, 3.22, 1.07], ["Si", -2.96, 0.01, -1.89], ["Si", 0.28, -0.18, -3.5], ["O", -3.06, -2.05, 0.65], ["O", -3.07, 2.08, 0.65]], "+1": [["O", -1.89, 0.01, -0.2], ["O", 1.99, 0.02, -0.08], ["O", 0.08, -1.17, -1.67], ["O", 0.12, -1.95, 0.61], ["O", 0.07, 1.2, -1.67], ["O", 0.13, 1.97, 0.61], ["O", -0.89, 0.03, 2.0], ["Si", 0.08, 0.02, -2.79], ["O", 1.56, -0.19, 2.51], ["Si", 0.11, -0.02, 3.27], ["Si", -3.15, 0.02, -1.27], ["Si", 3.24, 0.02, -1.21], ["Zr", 0.11, -3.29, -1.26], ["Zr", 0.11, 3.32, -1.27], ["Zr", -3.15, 0.02, 1.74], ["Si", 0.1, -3.19, 1.7]], "0": [["O", 0.0, -1.94, 0.16], ["O", 0.0, 1.94, 0.15], ["O", 1.92, 0.01, -0.64], ["O", -1.92, 0.01, -0.64], ["O", 1.19, 0.01, 1.66], ["O", -1.2, 0.01, 1.66], ["O", 0.0, -1.24, -2.25], ["O", 0.0, 1.3, -2.29], ["Si", 0.0, 0.01, 2.77], ["Si", 0.0, 0.01, -3.25], ["Si", 0.0, -3.21, 1.22], ["Si", 0.0, 3.21, 1.22], ["Zr", 3.31, 0.01, 1.24], ["Zr", -3.31, 0.01, 1.24], ["Si", 3.17, 0.01, -1.73], ["Si", -3.17, 0.01, -1.73]], "-2": [["O", 0.0, 2.18, 0.38], ["O", 2.19, 0.0, -0.38], ["O", -2.19, 0.0, -0.38], ["O", 0.0, -2.2, 0.38], ["O", 0.0, 1.3, -2.08], ["O", 1.31, -0.01, 2.09], ["O", 0.0, -1.31, -2.09], ["O", -1.31, -0.01, 2.09], ["Si", 0.0, -0.01, -3.01], ["Si", 0.0, -0.01, 3.02], ["Zr", 0.0, 3.27, -1.48], ["Zr", 3.27, -0.01, 1.49], ["Zr", -3.28, -0.01, 1.49], ["Zr", 0.0, -3.28, -1.48], ["Si", 0.0, 3.33, 1.5], ["Si", 3.34, -0.01, -1.49]]}}}, "notes": {"on all the methods": ["Charges from +2 to −2 were calculated, in a supercell of 96 atoms whose images lie 11.1 Å apart. There, at one mean-value k-point, away from Γ, VASP relaxed 51 defect structures with PBEsol, and then, with r²SCAN, the best at each charge that the defect held. A relaxation stops, often at its first step in the second functional, once it is predicted to gain under 4 meV more in the first or 8 meV in the second (16 after its first step), and that gain is counted. One that runs out of steps may have up to 50 meV left. The size correction (after Kumagai and Oba) uses a static permittivity of 11.9 to 12.6 by axis. Of the structures in PBEsol, 24 began from random distortions, at charges of +2, 0, −1 and −2, and eleven of these came to no usable end. Where PBEsol left other forms near the best there, the lowest few were relaxed in r²SCAN too. Last, three in PBEsol began from the best structure of a nearby charge. That stage found no clearly lower state that is counted.", "An electron that might trap itself beside it wasn't sought.", "This Ge has no valence electron left to give once the defect's charge is 0, so at +2 the further holes are on the host's atoms.", "Only the nearest neighbours are listed, so longer bonds may be left out.", "Every value leaves out spin–orbit coupling, which in r²SCAN hardly changes the host's gap.", "The host was relaxed with its symmetry kept. On a coarser k-mesh that both codes took, VASP's gap with the supercell's PAW files differs from our DFT code's in HSE06 by +0.007 eV (+0.1%), and in DD-RSH-CAM by +0.024 eV (+0.3%).", "DD-RSH-CAM's share of exact exchange comes from the electronic permittivity in r²SCAN, and wasn't made self-consistent. Fitted to the screening in the random-phase approximation on r²SCAN's bands, its inverse range is 1.47 Å⁻¹.", "The search can still miss a lower structure. In 91 settled defects of a random sample, twelve further random starting structures at each charge that they held lowered the least energy at some Fermi level by over 0.1 eV in 11, in r²SCAN's first supercell. The median of those falls was 0.4 eV (17% of the gap), and the largest 1.9 eV. Counting unstable charges too, 27 of 424 states fell by over 0.1 eV. This record's values include no such further random structures.", "To scale any error here, 0.1 eV is 1.6% of this crystal's gap in HSE06. The tests and other runs of ours that the methods' notes cite mostly used earlier builds of the programs."], "on r²SCAN": ["Aligned by the mean electrostatic potential, HSE06's valence-band top lies 0.82 eV below r²SCAN's, and its conduction-band bottom 0.40 eV above r²SCAN's, whose gap is 5.23 eV with the supercell's settings. Unless it is said below, a deep level stays put while those edges move, so its depth changes by that edge's shift.", "With r²SCAN, VASP also relaxed the states that are stable or nearly so in a larger supercell, of 252 atoms whose images lie 14.5 Å apart, and corrected them likewise. That changed their energies by −0.02 eV at +2, −0.15 eV at +1 with the hole trapped, −0.11 eV at 0, +0.01 eV at −1 and +0.04 eV at −2. The results include those changes, while the structures and the relaxation that follows a capture are the first cell's. Any other charge takes the change of the nearest one that was repeated without a trapped carrier. Counting from the valence-band top, the first cell alone gave (+2/+1) unsettled at 0.18 eV; (+1/0) at 0.91 eV; (0/−2) at 3.80 eV. A still larger cell might move the formation energy by up to as much again, either way.", "The level (+2/+1) isn't settled, since if the localised hole comes out too deep, it comes out too near the valence band. The crossing (+2/0) doesn't depend on that, and lies 0.50 eV above the valence-band top. At the level (+1/0) the hole is localised on a single O (one with 1 Ge, 1 Si and 1 Zr neighbours). Its energy is taken from the orbital that it empties, in the distorted cell with that orbital filled, since r²SCAN would spread it out, and moves with the valence-band top from r²SCAN to HSE06. The level (0/−2) takes more than one electron at once, but there the charge −1 lies 0.09 eV higher, so near that a negative U isn't shown.", "At a charge of 0, it has 6 O at 1.94 to 2.05 Å, where Zr had 8 O at 2.14 to 2.27 Å (of which 2 O are now 2.57 to 2.63 Å away), and lies 0.3 Å off the site. At a charge of +2, it has 6 O at 1.87 to 2.14 Å, where Zr had 8 O at 2.14 to 2.27 Å (of which 2 O are now 2.71 to 2.89 Å away), and lies 0.5 Å off the site, and one O atom has moved 1.0 Å off its site, and two O have formed a bond of 1.50 Å. At a charge of −2, it has 8 O at 2.22 to 2.47 Å, where Zr had 8 O at 2.14 to 2.27 Å. At a charge of +1 the defect has the localised hole. 64% of its orbital is on one O, with 20% on another O nearby. The first O's bond to Si, of 1.63 Å, lengthens by 0.01 Å, its bond to Ge, of 2.04 Å, lengthens by 0.92 Å, and its bond to Zr, of 2.15 Å, shortens by 0.03 Å. The O moves 0.20 Å out of the plane of those three. A bond forms between one Ge and one O, which close from 2.63 to 2.06 Å. A bond breaks between one Ge and one O, which part from 2.04 to 2.96 Å.", "At a charge of −2 the defect can capture a hole from the valence-band top, which frees 3.79 eV. The atoms then move, by 1.5 amu^½ Å in mass-weighted distance, and give 1.03 eV to phonons, so the emission peaks at 2.76 eV. Of that relaxation, 0.31 eV is the correction for the cell's size, mostly for the ions' polarisation beyond it. The motion and its forces are only those within the cell. By the forces that set off that motion, the phonons' mean energy is 72 meV, and so the Huang–Rhys factor is 14. That makes the band 0.64 eV wide at half its height in the cold, and 0.68 eV at 300 K. The two states' parabolas cross 1.9 eV up, which is the classical barrier to capture without light. Any error in HSE06's gap passes into these energies. This capture is at the level (−1/−2), 3.79 eV above the valence-band top and 2.66 eV below the conduction-band bottom. That isn't among the levels above, since the state at a charge of −1 misses being stable by 0.09 eV where it comes nearest. In that state, with one unpaired electron and 45% of the atoms' spin on one Ge, it has 8 O at 2.12 to 2.37 Å, where Zr had 8 O at 2.14 to 2.27 Å. Stiff modes rule the phonons' mean energy, so the Huang–Rhys factor is a lower bound. The hole is taken from its band's edge, though by this method it first traps itself in this crystal, by 0.32 eV, which would lower the zero-phonon line by as much. In our tests of an earlier version of this method in GaN, emission peaks were 0.15 to 0.9 eV too low, or 4 to 26% of its gap.", "By this method a hole also traps itself in the perfect crystal, by 0.32 eV, so no more than the rest of its depth binds it to the defect.", "These numbers aren't settled, and are only for information. Counted from the valence-band top, the runs put the level (+2/+1) at 0.05 eV.", "O₂ is taken as no richer than at 1000 K and 1 bar, and all else is at 0 K. With the Fermi level less than 1.13 eV below the conduction-band bottom its energy is below zero, so it would form until it had pushed the Fermi level back.", "The charge +1 may not be stable, since its hole moves with a band edge that may lie far beyond HSE06's. HSE06 often makes so wide a gap too narrow, by a few tenths of an eV or, in the widest, by over 2 eV, so levels may lie further from one edge or both than is given, and one just inside the true gap may be missed. The edges' error also passes into the formation energies of charged states, and of those with a shallow or localised carrier.", "At a charge of +2, some of the holes are in a bond between the host's own O atoms. In r²SCAN the lowest such bond that we found in the perfect crystal, calculated likewise, has its own level (+2/0) 0.14 eV below the valence-band top.", "The chemical potentials rest on energies at 0 K in r²SCAN, by our DFT code, of the elements, the host and any competing phases, each relaxed within its symmetry and searched for lower magnetic states in small cells. Those phases were picked from lists of known and predicted crystals by earlier calculations and learned potentials' estimates, so one may have been missed. Unmeasured cells that seem to be only the host with a little of the guest weren't counted.", "The formation energy depends only on the difference between the two chemical potentials, and other pairs may give the same.", "Between the charges +2 and 0 this Ge's Bader charge changes by only 0.04 e, so the carriers that make that difference probably lie mostly on the host's atoms."], "on HSE06": ["Our DFT code then relaxed the perfect cell and six of the defect's structures in HSE06, on the same lattice. The perfect cell's atoms moved by up to 0.01 Å, which gained 0.01 eV, and the defect's structures were given the same moves beforehand. The valence-band top and the gap of 6.46 eV are HSE06's by our DFT code for the crystal's own cell, whose atoms were relaxed likewise, but on a k-mesh and with its symmetry kept. That widened the gap by 0.01 eV.", "At each structure's end our DFT code searched for a lower electronic state, with the net spin free. The atoms were held in that search, so it can miss a state that is lower only once they have moved. For the states that count it found none more than 0.03 eV lower.", "At a charge of +1 the defect was also relaxed from the structure and spin that it has in DD-RSH-CAM, which gave the state that counts, whose gain on relaxing is from there.", "With r²SCAN, VASP also relaxed the states that are stable or nearly so in a larger supercell, of 252 atoms whose images lie 14.5 Å apart, and corrected them likewise. That changed their energies by −0.02 eV at +2, −0.15 eV at +1, −0.11 eV at 0, +0.01 eV at −1 and +0.04 eV at −2. HSE06 wasn't run in that cell, and its energies at those charges are given the same changes. Any other charge takes the change of the nearest one that was repeated without a trapped carrier. Where its own hole is spread and not trapped, that state takes the change of the one without it.", "As the Fermi level rises through the gap, the defect's charge goes from +2 to 0, then −2. (+2/0) lies 0.69 eV above the valence-band top and 5.77 eV below the conduction-band bottom. It takes more than one electron at once (negative U), and there the charge +1 lies 0.11 eV higher. (0/−2) lies 3.76 eV above the valence-band top and 2.70 eV below the conduction-band bottom. It takes more than one electron at once (negative U), and there the charge −1 lies 0.19 eV higher.", "Counting from the valence-band top, the study from r²SCAN's energies, in HSE06's gap of 6.45 eV on r²SCAN's structure, has (+2/+1) unsettled at 0.05 eV; (+1/0) at 0.94 eV; (0/−2) at 3.87 eV. That study's energy at a charge of +1 isn't plain r²SCAN's, whose self-interaction tends to spread a carrier. The trapped hole's energy is taken from its orbital, as calculated in the same structure without that carrier.", "At a charge of 0, it has 6 O at 1.92 to 2.03 Å, where Zr had 8 O at 2.14 to 2.27 Å (of which 2 O are now 2.68 to 2.72 Å away), and lies 0.3 Å off the site. At a charge of −2, it has 8 O at 2.24 to 2.47 Å, where Zr had 8 O at 2.14 to 2.27 Å.", "The defect's own relaxation in HSE06 gained 0.08 eV at +2, 0.05 eV at +1, 0.04 eV at 0, 0.00 eV at −1 and 0.01 eV at −2. With self-interaction taken out, the study in r²SCAN traps a hole 0.94 eV from the valence-band top, at a charge of +1. Methods can differ by half an eV or more on such a carrier, even on one structure.", "The following capture's numbers are only for information, and aren't settled, since one of its two states isn't counted as stable. At a charge of −2 the defect can capture a hole from the valence-band top, which frees 3.57 eV. The atoms then move, by 1.7 amu^½ Å in mass-weighted distance, and give 1.16 eV to phonons, so the emission peaks at 2.41 eV. Of that relaxation, 0.29 eV is the correction for the cell's size, mostly for the ions' polarisation beyond it. The motion and its forces are only those within the cell. By the forces that set off that motion, the phonons' mean energy is 75 meV, and so the Huang–Rhys factor is 15. That makes the band 0.70 eV wide at half its height in the cold, and 0.74 eV at 300 K. The two states' parabolas cross 1.2 eV up, which is the classical barrier to capture without light. Any error in HSE06's gap passes into these energies. This capture is at the level (−1/−2), 3.57 eV above the valence-band top and 2.89 eV below the conduction-band bottom. That isn't among the levels above, since the state at a charge of −1 misses being stable by 0.19 eV where it comes nearest. In that state, with one unpaired electron and 40% of the atoms' spin on one Ge, it has 8 O at 2.13 to 2.36 Å, where Zr had 8 O at 2.14 to 2.27 Å.", "In the study in r²SCAN, but for the move of the valence-band top to HSE06's, the last hole at a charge of +2 is bound hardly more deeply, if at all, than one that traps itself in the perfect crystal, which gains 0.32 eV with its self-interaction avoided. So it may belong or pass to the host, and that charge may not be stable. HSE06 often makes so wide a gap too narrow, by a few tenths of an eV or, in the widest, by over 2 eV, so levels may lie further from one edge or both than is given, and one just inside the true gap may be missed.", "The search didn't go past a charge of +2, at which two O are bonded to each other. Such a state can often take a further hole, so a higher charge may be stable.", "At a charge of +2, some of the holes are in a bond between the host's own O atoms. In HSE06 the lowest such bond that we found in the perfect crystal, calculated likewise, has its own level (+2/0) 0.01 eV below the valence-band top. To move two of the defect's holes into one far away would cost 1.40 eV at +2."], "on DD-RSH-CAM": ["Our DFT code then relaxed the perfect cell and six of the defect's structures in DD-RSH-CAM, on the same lattice. The perfect cell's atoms moved by up to 0.01 Å, which gained 0.12 eV, and the defect's structures were given the same moves beforehand. The valence-band top and the gap of 8.00 eV are DD-RSH-CAM's by our DFT code for the crystal's own cell, whose atoms were relaxed likewise, but on a k-mesh and with its symmetry kept. That narrowed the gap by 0.01 eV. DD-RSH-CAM's share of exact exchange falls from 100% at short range to 26% at long range, which is the inverse of the crystal's electronic permittivity, and is half way between at 0.3 Å. Where a band edge is made of d levels whose shell isn't full, DD-RSH-CAM's gap can be far too wide: by 1 to 3 eV in the monoxides from MnO to NiO (Liu et al., 2020, J. Phys.: Condens. Matter 32, 015502). In our tests it is 0.7 eV too wide in TiO₂, whose shell is empty, and in LiCoO₂, whose cobalt has no moment, it is 6.5 eV where HSE06 gives 4.2.", "At each structure's end our DFT code searched for a lower electronic state, with the net spin free. The atoms were held in that search, so it can miss a state that is lower only once they have moved. For the states that count it found none more than 0.03 eV lower.", "At a charge of +1 the defect was also relaxed from the structure and spin that it has in HSE06, which gave no clearly lower state that it holds tightly.", "With r²SCAN, VASP also relaxed the states that are stable or nearly so in a larger supercell, of 252 atoms whose images lie 14.5 Å apart, and corrected them likewise. That changed their energies by −0.02 eV at +2, −0.15 eV at +1, −0.11 eV at 0, +0.01 eV at −1 and +0.04 eV at −2. DD-RSH-CAM wasn't run in that cell, and its energies at those charges are given the same changes. Any other charge takes the change of the nearest one that was repeated without a trapped carrier. Where its own hole is spread and not trapped, that state takes the change of the one without it.", "As the Fermi level rises through the gap, the defect's charge goes from +2 to 0, then −2. (+2/0) lies 1.81 eV above the valence-band top and 6.19 eV below the conduction-band bottom. It takes more than one electron at once, but there the charge +1 lies 0.03 eV higher, so near that a negative U isn't shown. (0/−2) lies 4.75 eV above the valence-band top and 3.25 eV below the conduction-band bottom. It takes more than one electron at once (negative U), and there the charge −1 lies 0.29 eV higher.", "Counting from the valence-band top, the study from r²SCAN's energies, in HSE06's gap of 6.4 eV, has (+2/+1) unsettled at 0.05 eV; (+1/0) at 0.94 eV; (0/−2) at 3.87 eV. That puts (+1/0) 5.51 eV and (0/−2) 2.58 eV below HSE06's conduction-band bottom. That study's energy at a charge of +1 isn't plain r²SCAN's, whose self-interaction tends to spread a carrier. The trapped hole's energy is taken from its orbital, as calculated in the same structure without that carrier.", "At a charge of 0, it has 6 O at 1.90 to 2.05 Å, where Zr had 8 O at 2.15 to 2.26 Å (of which 2 O are now 2.80 Å away), and lies 0.4 Å off the site. At a charge of +2, it has 6 O at 1.84 to 2.15 Å, where Zr had 8 O at 2.15 to 2.26 Å (of which 2 O are now 2.73 to 3.02 Å away), and lies 0.5 Å off the site, and one O atom has moved 1.1 Å off its site, and two O have formed a bond of 1.42 Å. At a charge of −2, it has 8 O at 2.26 to 2.47 Å, where Zr had 8 O at 2.15 to 2.26 Å.", "The defect's own relaxation in DD-RSH-CAM gained 0.23 eV at +2, 0.27 eV at +1, 0.10 eV at 0, 0.01 eV at −1 and 0.04 eV at −2. With self-interaction taken out, the study in r²SCAN traps a hole 0.94 eV from the valence-band top, at a charge of +1. Methods can differ by half an eV or more on such a carrier, even on one structure.", "The following capture's numbers are only for information, and aren't settled, since one of its two states isn't counted as stable. At a charge of −2 the defect can capture a hole from the valence-band top, which frees 4.46 eV. The atoms then move, by 1.8 amu^½ Å in mass-weighted distance, and give 1.25 eV to phonons, so the emission peaks at 3.21 eV. Of that relaxation, 0.31 eV is the correction for the cell's size, mostly for the ions' polarisation beyond it. The motion and its forces are only those within the cell. By the forces that set off that motion, the phonons' mean energy is 74 meV, and so the Huang–Rhys factor is 17. That makes the band 0.72 eV wide at half its height in the cold, and 0.76 eV at 300 K. The two states' parabolas cross 2.1 eV up, which is the classical barrier to capture without light. Any error in DD-RSH-CAM's gap passes into these energies. This capture is at the level (−1/−2), 4.46 eV above the valence-band top and 3.54 eV below the conduction-band bottom. That isn't among the levels above, since the state at a charge of −1 misses being stable by 0.29 eV where it comes nearest. In that state, with one unpaired electron and 41% of the atoms' spin on one Ge, it has 8 O at 2.14 to 2.36 Å, where Zr had 8 O at 2.15 to 2.26 Å.", "In the study in r²SCAN, but for the move of the valence-band top to HSE06's, the last hole at a charge of +2 is bound hardly more deeply, if at all, than one that traps itself in the perfect crystal, which gains 0.32 eV with its self-interaction avoided. So it may belong or pass to the host, and that charge may not be stable.", "At a charge of +2, some of the holes are in a bond between the host's own O atoms. In DD-RSH-CAM the lowest such bond that we found in the perfect crystal, calculated likewise, has its own level (+2/0) 1.01 eV above the valence-band top. To move two of the defect's holes into one far away would cost 1.60 eV at +2."]}, "run_times": ["HSE06 single point, with a search for lower states, in our DFT code, 2 runs (96 atoms): 385 to 502 s each on 8 vCPUs (AMD EPYC, Intel Xeon).", "HSE06 relaxation, with a search for lower states, in our DFT code, 7 runs (96 atoms): 219 to 1,697 s each on 8 vCPUs (AMD EPYC, Intel Xeon).", "HSE06 band edges of the host in our DFT code (12 atoms): 14 s on 16 vCPUs (AMD EPYC).", "HSE06 relaxation of the host's own cell in our DFT code (12 atoms): 37 s on 8 vCPUs (Intel Xeon).", "HSE06 band edges of the host in our DFT code (12 atoms): 145 s on 8 vCPUs (Intel Xeon).", "DD-RSH-CAM single point, with a search for lower states, in our DFT code, 2 runs (96 atoms): 680 to 1,050 s each on 8 vCPUs (AMD EPYC, Intel Xeon).", "DD-RSH-CAM relaxation, with a search for lower states, in our DFT code, 7 runs (96 atoms): 500 to 10,098 s each on 8 vCPUs (AMD EPYC, Intel Xeon).", "DD-RSH-CAM band edges of the host in our DFT code (12 atoms): 18 s on 16 vCPUs (AMD EPYC).", "DD-RSH-CAM relaxation of the host's own cell in our DFT code (12 atoms): 68 s on 8 vCPUs (AMD EPYC).", "DD-RSH-CAM band edges of the host in our DFT code (12 atoms): 216 s on 8 vCPUs (Intel Xeon).", "HSE06 single point of a reference in our DFT code, 2 runs (2 atoms): 20 to 41 s each on 8 vCPUs (AMD EPYC).", "r²SCAN single point, with a search for lower states, in our DFT code, 5 runs (96 atoms): 43 to 143 s each on 8 vCPUs (AMD EPYC, Intel Xeon).", "r²SCAN single point of a reference in our DFT code, 2 runs (2 atoms): 4 to 8 s each on 8 vCPUs (AMD EPYC).", "G₀W₀ of the host in our DFT code (12 atoms): 8 s on 16 vCPUs (AMD EPYC).", "G₀W₀ of a doped supercell in our DFT code, 2 runs (96 atoms): 76 to 77 s each on 16 vCPUs (AMD EPYC)."]}